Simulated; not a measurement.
{"formula": "La3MgAg4", "space_group": "P4/mmm", "property": "orbital make-up of the electronic states", "method": {"name": "r²SCAN, with Löwdin's projections of the states", "program": "our DFT code", "known_error": "In our tests on 61 crystals, our DFT code and VASP agreed within 0.05 eV on a centre and 1 point on a share nine times in ten, but another choice of orbitals often changes a share by 10 to 60% of itself, and typically moves a centre by 0.1 eV, or by 0.3 for an early metal's d and 0.7 for a metal's p."}, "notes": ["Our DFT code projects the states on free atoms' orbitals, made orthogonal by Löwdin's method, and our own script averages over energy, so counts and shares are approximate.", "A shell's centre is the mean energy of the middle 80% of its filled states, over all its element's atoms, and its marks are the means around their 10% and 90% points. Its count includes its share of the bonds, so a formally empty shell has one too.", "Energies are from the Fermi level, and states are counted down to −12 eV, or −17 for La 5d. A shell may have gaps between its marks, so its centre is a mean and needn't be a level. Weight in a distant band can pull a mark far out, and the centre too.", "Densities of states are of both spins, and are converged to about 5%, except beside narrow peaks and in dips. Those at the Fermi level are averaged over about 0.1 eV, so beside a steep edge they take in its tail.", "The rest of the states lies in shells that aren't named, such as most elements' outer s, or in no orbital, as between the atoms. Most metals' empty p shells aren't projected on, so their neighbours' counts and shares take in part of that weight.", "The d shell of La is wide enough to take in part of the neighbours' states, so its weight in the filled states and at the Fermi level can be too high.", "The f shell of La is empty in the free atom, so its count is mixed in from other states, and its weight in the filled states and at the Fermi level depends much on the projection."], "caution": "The crystal's structure or ground state is in some doubt; see the notes after the results.", "values": {"filled_shells": {"La 5d": {"electrons_per_atom": 2.4, "centre_eV": -1.68, "lower_mark_eV": -4.9, "upper_mark_eV": -0.2}, "La 4f": {"electrons_per_atom": 0.1, "centre_eV": -1.52, "lower_mark_eV": -5.1, "upper_mark_eV": -0.1}, "Ag 4d": {"electrons_per_atom": 9.8, "centre_eV": -5.09, "lower_mark_eV": -5.5, "upper_mark_eV": -4.6}}, "states_at_the_fermi_level_per_eV_per_atom": 0.81, "mean_states_per_eV_per_atom_in_ranges_from_the_fermi_level": {"−1.5 to 0 eV": 0.53, "−0.3 to 0 eV": 0.79, "0 to 0.3 eV": 0.88, "0 to 1.5 eV": 1.01}, "shares_at_the_fermi_level_percent": {"La 5d": 62, "La 4f": 6, "Ag 4d": 4, "the rest": 27}, "states_at_the_fermi_level_per_eV_per_atom_of_its_element": {"La 5d": 1.35, "La 4f": 0.14, "Ag 4d": 0.07}}, "structure": {"cell": {"a": 3.643, "c": 15.261}, "sites": [["La", "1a", 0, 0, 0], ["La", "2g", 0, 0, 0.2665], ["Mg", "1b", 0, 0, 0.5], ["Ag", "2h", 0.5, 0.5, 0.1326], ["Ag", "2h", 0.5, 0.5, 0.4037]], "relaxed_in": "r²SCAN", "starting_structure": "a calculated one from the Alexandria database"}, "ground_state": {"method": "r²SCAN", "program": "our DFT code", "energy_above_hull_meV_per_atom": 69, "magnetic_order": "ferromagnetic", "kind_of_order_is_decided_in_this_method": false}, "notes_on_the_results": {"notes": ["Within 1.5 eV of the Fermi level the density of states, per eV and atom and averaged over about 0.1 eV, is highest (1.47) at the upper end of that range. Within 1.5 eV of the Fermi level it is lowest (0.21) at −1.40 eV.", "The remaining notes are on the crystal's structure and ground state.", "The magnetic order is undecided, since the lowest states are too close to rank with confidence. DFT often gives a metal weak moments that the real one lacks, so this one's may not be real."]}, "run_times": {"this_property": ["Our DFT code, r²SCAN single point with density of states (8 atoms, 300 k-points, 1,620-point k-mesh for the density of states, spin-polarised): 30 s on 16 vCPUs (AMD EPYC)."]}}